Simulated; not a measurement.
{"formula": "Rb2AgVS4", "space_group": "Fddd", "property": "an insulator's quasiparticle gap, as photoemission measures it", "method": {"name": "G₀W₀, starting from the crystal as relaxed in r²SCAN+rVV10", "program": "dft", "settings": {"start": "HSE06"}, "as_run": ["G₀W₀ from HSE06, by the DFT code, on the structure that r²SCAN+rVV10 relaxed in the DFT code, with the screening's full dependence on frequency and without spin–orbit coupling or phonons."], "by_quantity": ["band gap, least direct gap: G₀W₀ from HSE06"], "in_general": "One step of many-body perturbation theory corrects a starting functional's band edges for screened exchange and correlation. Excitons, phonons and spin–orbit coupling, which usually lower absorption edges, are left out. Started from r²SCAN it averaged 0.1 eV above 24 simple solids' measured gaps, and started from HSE06 0.3, scattering by 0.2. From r²SCAN, shallow filled d levels left gaps too narrow, by 1.4 eV in CuCl and 0.5 in ZnO, probably partly because our basis is incomplete. The DFT code calculates the quasiparticle levels. Our own scripts extrapolate them in plane waves and k-points, interpolate the corrections onto the crystal's denser bands, and for heavy atoms may estimate spin–orbit coupling from its effect in r²SCAN."}, "notes": ["G₀W₀ from HSE06, by the DFT code, on the structure that r²SCAN+rVV10 relaxed in the DFT code, with the screening's full dependence on frequency and without spin–orbit coupling or phonons."], "caution": "Some of these results are doubtful; see the notes after them.", "values": {"band_gap_by_G₀W₀_from_HSE06_in_eV": 2.93, "least_direct_gap_by_G₀W₀_from_HSE06_in_eV": 3.07, "excess_of_the_least_direct_gap_over_the_band_gap_by_G₀W₀_from_HSE06_in_eV": 0.14}, "structure": {"origin_choice": 2, "cell": {"a": 5.784, "b": 13.261, "c": 22.892}, "sites": [["Rb", "16g", 0.125, 0.125, 0.4439], ["Ag", "8a", 0.125, 0.125, 0.125], ["V", "8b", 0.125, 0.125, 0.625], ["S", "32h", 0.0796, 0.2773, 0.9309]], "relaxed_in": "r²SCAN+rVV10", "starting_structure": "a measured one from the Crystallography Open Database"}, "notes_on_the_results": {"notes": ["Band gap by G₀W₀: 2.93 eV, indirect, from a point near k = (0.51, 0, 0.06) to Γ. The least direct gap is 3.07 eV, at a point near k = (0.49, 0, 0.01). Here k is in the reciprocal axes of the conventional cell.", "In HSE06, G₀W₀'s two edge states lie 2.36 eV apart. With bare exact exchange in place of HSE06's exchange and correlation they would lie 10.5 eV apart, so screening takes back 7.6 eV. The quasiparticles' weights Z are 0.77 at the top and 0.74 at the bottom.", "Convergence: 15 k-points, with the screening and the empty bands cut off at 100 eV, give an unconverged 3.24 eV. Extrapolating the mesh, from 9 and 15 points, changes that by −0.01 eV. Extrapolating the basis, by runs with harder PAW files and cutoffs of up to 260 eV on a coarser mesh, from r²SCAN, and by a remainder that is fitted to higher cutoffs in small cells, changes it by −0.29 eV. An edge lies between the mesh's points, where the correction is interpolated. The numerical error is about ±0.07 eV, mostly from the basis."], "on_the_method": {"caveats": ["An edge lies between the mesh's points, where the correction is interpolated. The numerical error is about ±0.07 eV, mostly from the basis."], "uncertainty_of_the_calculation": {"band gap": "0.07 eV"}}}, "run_times": {"this_calculation": ["G₀W₀@HSE06 quasiparticle energies with their ground state, 2 runs (16 atoms, 1,071 bands, 100 eV screening cutoff): 41 s (9 k-points) and 81 s (15 k-points) on 16 vCPUs.", "G₀W₀@r²SCAN quasiparticle energies with their ground state, 2 runs (16 atoms, 3 k-points): 23 s (1,071 bands, 100 eV screening cutoff) and 43 s (1,146 bands, 105 eV screening cutoff) on 4 vCPUs (AMD EPYC).", "G₀W₀@r²SCAN quasiparticle energies with their ground state (16 atoms, 3 k-points, 2,187 bands, 165 eV screening cutoff): 44 s on 16 vCPUs (Intel Xeon).", "G₀W₀@r²SCAN quasiparticle energies with their ground state (16 atoms, 3 k-points, 4,253 bands, 260 eV screening cutoff): 84 s on 60 vCPUs (AMD EPYC).", "r²SCAN+rVV10 single point with band energies (16 atoms, 20 k-points, bands at 5 k-points): 13 s on 4 vCPUs (AMD EPYC).", "r²SCAN single point, 2 runs (16 atoms): 10 s (20 k-points) and 21 s (120 k-points) on 4 vCPUs (AMD EPYC).", "r²SCAN single point with band energies, 2 runs (16 atoms, 20 k-points): 20 s (bands at 30 k-points) and 21 s (bands at 43 k-points) on 16 vCPUs (Intel Xeon).", "r²SCAN single point with band energies, 2 runs (16 atoms, 20 k-points): 11 s (bands at 1 k-point) and 16 s (bands at 16 k-points) on 4 vCPUs (AMD EPYC).", "r²SCAN+SOC single point with band energies (16 atoms, 20 k-points, with a search for the band edges over many further k-points): 46 s on 16 vCPUs (Intel Xeon).", "Together these used 2.7 vCPU-hours."]}}